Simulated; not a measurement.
{"formula": "HfAuAl", "space_group": "P-62m", "property": "orbital make-up of the electronic states", "method": {"name": "r²SCAN, with Löwdin's projections of the states", "program": "our DFT code", "known_error": "In our tests on 61 crystals, our DFT code and VASP agreed within 0.05 eV on a centre and 1 point on a share nine times in ten, but another choice of orbitals often changes a share by 10 to 60% of itself, and typically moves a centre by 0.1 eV, or by 0.3 for an early metal's d and 0.7 for a metal's p."}, "notes": ["Our DFT code projects the states on free atoms' orbitals, made orthogonal by Löwdin's method, and our own script averages over energy, so counts and shares are approximate.", "A shell's centre is the mean energy of the middle 80% of its filled states, over all its element's atoms, and its marks are the means around their 10% and 90% points. Its count includes its share of the bonds, so a formally empty shell has one too.", "Energies are from the Fermi level, and states are counted down to −12 eV, or −17 for Hf 5d and Al 3p. A shell may have gaps between its marks, so its centre is a mean and needn't be a level. Weight in a distant band can pull a mark far out, and the centre too.", "Densities of states are of both spins, and are converged to about 5%, except beside narrow peaks and in dips. Those at the Fermi level are averaged over about 0.1 eV, so beside a steep edge they take in its tail.", "The rest of the states lies in shells that aren't named, such as most elements' outer s, or in no orbital, as between the atoms. Most metals' empty p shells aren't projected on, so their neighbours' counts and shares take in part of that weight.", "These states are calculated without spin–orbit coupling, which would split Au 5d and Hf 5d."], "structure": {"cell": {"a": 6.779, "c": 4.106}, "sites": [["Hf", "3f", 0.419, 0, 0], ["Au", "1a", 0, 0, 0], ["Au", "2d", "1/3", "2/3", 0.5], ["Al", "3g", 0.7505, 0, 0.5]], "relaxed_in": "r²SCAN", "starting_structure": "a calculated one from the Alexandria database"}, "values": {"filled_shells": {"Hf 5d": {"electrons_per_atom": 3.0, "centre_eV": -2.92, "lower_mark_eV": -7.0, "upper_mark_eV": -0.7}, "Au 5d": {"electrons_per_atom": 9.4, "centre_eV": -6.41, "lower_mark_eV": -7.3, "upper_mark_eV": -5.1}, "Al 3p": {"electrons_per_atom": 2.6, "centre_eV": -3.95, "lower_mark_eV": -8.0, "upper_mark_eV": -1.1}}, "states_at_the_fermi_level_per_eV_per_atom": 0.27, "mean_states_per_eV_per_atom_in_ranges_from_the_fermi_level": {"−1.5 to 0 eV": 0.41, "−0.3 to 0 eV": 0.16, "0 to 0.3 eV": 0.51, "0 to 1.5 eV": 0.66}, "shares_at_the_fermi_level_percent": {"Hf 5d": 66, "Al 3p": 14, "Au 5d": 11, "the rest": 9}, "states_at_the_fermi_level_per_eV_per_atom_of_its_element": {"Hf 5d": 0.53, "Au 5d": 0.09, "Al 3p": 0.11}}, "ground_state": {"method": "r²SCAN", "program": "our DFT code", "energy_above_hull_meV_per_atom": 0, "magnetic_order": "none"}, "notes_on_the_results": {"notes": ["Within 1.5 eV of the Fermi level the density of states, per eV and atom and averaged over about 0.1 eV, is highest (1.11) at +0.40 eV. It stays above half of that from +0.18 to +0.72 eV. Within 1.5 eV of the Fermi level it is lowest (0.15) at −0.15 eV."]}, "run_times": {"this_property": ["Our DFT code, r²SCAN single point with density of states (9 atoms, 324 k-points, 1,936-point k-mesh for the density of states): 60 s on 4 vCPUs (AMD EPYC)."]}}